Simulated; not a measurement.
{"formula": "Na3Ba3As2P", "space_group": "P-62m", "property": "refractive index and optical absorption", "method": {"name": "r²SCAN+rVV10 by independent particles, moved to HSE06's gap, without excitons, local fields, phonons or spin–orbit coupling", "program": "dft", "known_error": "In our tests on 54 crystals with direct gaps over 1.2 eV, it missed the refractive index measured below the gap by 3% on average, while Abbe numbers were about a quarter too high, and absorption near the edge was often only half the measured."}, "notes": ["The onsets share the error of HSE06's gap. In our tests on 150 semiconductors to which it gave 1 to 4 eV, HSE06 missed the measured gap by 0.3 eV on average, and was up to about 1 eV too narrow in ionic ones.", "The remaining notes are on the crystal's structure and ground state.", "The gap in r²SCAN+rVV10 is typically 20 to 30% too narrow, by our tests."], "caution": "Some of these results are doubtful; see the notes after them.", "structure": {"cell": {"a": 8.016, "c": 4.739}, "sites": [["Na", "3f", 0.2387, 0, 0], ["Ba", "3g", 0.5903, 0, 0.5], ["As", "2c", "1/3", "2/3", 0], ["P", "1b", 0, 0, 0.5]], "relaxed_in": "r²SCAN+rVV10", "starting_structure": "a calculated one, made by putting other elements into a structure from the Materials Project or the Crystallography Open Database and relaxing it with the learned potential PET-OMat"}, "values": {"refractive_index_at_long_wavelengths": 2.76, "electronic_permittivity": 7.64, "refractive_index_at_589_nm": 3.39, "refractive_index_at_589_nm_by_polarisation": {"across c": 3.47, "along c": 3.26}, "birefringence_at_long_wavelengths": 0.008, "birefringence_at_589_nm": 0.209, "abbe_number": null, "onset_of_direct_absorption_at_1_per_μm_eV": 1.62, "onset_above_band_gap_eV": 0.2, "onset_of_direct_absorption_at_10_per_μm_eV": 2.24, "direct_absorption_at_589_nm_per_μm": 6.6, "efficiency_of_an_ideal_solar_cell_0.5_μm_thick_by_direct_absorption_percent": 26.7}, "ground_state": {"method": "r²SCAN+rVV10", "program": "dft", "energy_above_hull_meV_per_atom": 5, "magnetic_order": "none"}, "notes_on_the_results": {"notes": ["Every transition is moved up by 0.26 eV, which makes the least direct gap 1.42 eV, as in HSE06. That is also its band gap.", "The transition across r²SCAN+rVV10's least direct gap, at Γ, is weak: its Kane energy 2|p|²/m is 0.48 eV, as a mean over polarisations (0.00 across c and 1.4 along c). The first transition at that point whose mean Kane energy is 1 eV or more lies 0.34 eV higher.", "Some polarisation reaches 1 per μm at 1.48 eV, and at 1.89 eV all of them do, a spread of 0.41 eV. By axis, it is first reached at 1.89 eV across c and 1.48 eV along c.", "Up to 8 eV, the mean ε₂, smoothed by 0.1 eV, has a peak of 14 at 3.4 eV.", "Light of 589 nm lies above the direct gap, so the index there is the real part of a complex one, which we haven't tested and which can change fast with the wavelength. The mean index rises by 0.2131 from 656 to 486 nm, for an Abbe number of 11.2, which doesn't count, since the crystal absorbs at or near those wavelengths.", "Sunlight (AM1.5G) offers 31.9 mA/cm² above the band gap of 1.42 eV, of which a film 500 nm thick on a mirror, with no reflection at its front, absorbs 25.8. With only the radiative loss of a perfect absorber with that gap, a film's efficiency would be 26.7%."]}, "run_times": {"this_property": ["HSE06 single point with band energies (9 atoms, 96 k-points, bands at 2 k-points): 29 s on 16 vCPUs (AMD EPYC).", "r²SCAN+rVV10 single point with independent-particle optics (9 atoms, 96 k-points, 108 bands, k·p interpolation between the k-points): 53 s on 4 vCPUs (Intel Xeon).", "r²SCAN+rVV10 single point with independent-particle optics (9 atoms, 96 k-points, 1 k-point for the optics, 30 empty bands): 50 s on 4 vCPUs (Intel Xeon).", "Together these used 15 vCPU-minutes."]}}